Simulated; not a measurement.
{"formula": "SrSi7P10", "space_group": "P1", "property": "point defect", "of": {"defect": "O on P's site", "site": ["P", "1a", 0.5452, 0.1608, 0.9139]}, "method": {"name": "HSE06 supercell at one k-point, with the atoms held where r²SCAN left them after a search in PBEsol, and corrected for its size", "program": "VASP 6.6.1, with our DFT code for the band gap and the permittivities, and pydefect 0.10.1 for the correction", "known_error": "Twenty donors' levels were 0.13 eV from measured ones on average, but the eight deeper than 0.1 eV were 0.3 off and the worst 1.2."}, "notes": ["Only the nearest neighbours are listed, so longer bonds may be left out.", "A shallow level's depth isn't the hybrid's own, since the model takes its mass and permittivity from the study in r²SCAN."], "caution": "Some of these results are doubtful; see the notes after them.", "values": {"host_band_gap_eV": 1.36, "stable_charges": [1, 0], "transition_levels": [{"charges": "+1/0", "above_valence_band_eV": 1.34, "below_conduction_band_eV": 0.02, "kind": "shallow donor"}]}, "structure": {"cell": {"a": 6.185, "b": 8.095, "c": 8.193, "alpha": 106.77, "beta": 99.14, "gamma": 105.19}, "sites": [["Sr", "1a", -0.0001, 0.0031, 0.0009], ["Si", "1a", 0.0431, 0.8233, 0.4481], ["Si", "1a", 0.2342, 0.5837, 0.0865], ["Si", "1a", 0.4197, 0.2963, 0.7406], ["Si", "1a", 0.4875, 0.6384, 0.5226], ["Si", "1a", 0.5702, 0.0096, 0.363], ["Si", "1a", 0.6662, 0.3803, 0.1713], ["Si", "1a", 0.9501, 0.4617, 0.6196], ["P", "1a", 0.1027, 0.3513, 0.8182], ["P", "1a", 0.2136, 0.7252, 0.6468], ["P", "1a", 0.28, 0.092, 0.4569], ["P", "1a", 0.3508, 0.4269, 0.2509], ["P", "1a", 0.443, 0.8462, 0.081], ["P", "1a", 0.5452, 0.1608, 0.9139], ["P", "1a", 0.6722, 0.5546, 0.7285], ["P", "1a", 0.7579, 0.9046, 0.5586], ["P", "1a", 0.8392, 0.2518, 0.3473], ["P", "1a", 0.9161, 0.6389, 0.1644]], "relaxed_in": "r²SCAN", "starting_structure": "a calculated one from the Open Quantum Materials Database"}, "ground_state": {"method": "r²SCAN", "program": "our DFT code", "energy_above_hull_meV_per_atom": 0, "magnetic_order": "none"}, "notes_on_the_results": {"notes": ["Charges from +1 to −1 were calculated, in a supercell of 54 atoms whose images lie 9.5 Å apart. There, at one mean-value k-point, away from Γ, VASP relaxed eleven defect structures with PBEsol, and then, with r²SCAN, the best at each charge that the defect held. A relaxation stops, often at its first step in the second functional, once it is predicted to gain under 4 meV more in the first or 8 meV in the second, and that gain is counted. One that runs out of steps may have up to 50 meV left. The size correction (after Kumagai and Oba) uses a static permittivity of 14.8 to 19.0 by axis. Of three sites it is on the one that is lowest at a charge of +1, by 1.27 and 1.46 eV in PBEsol. Its other charges were started only there, and on another site its levels may differ. Of the ten sites that P has, only three were calculated.", "VASP then ran HSE06 on two of the defect's structures and on the perfect cell, with the atoms held. Those are the states that were stable in r²SCAN or might become so, and the hybrid hasn't tested any other charge. The valence-band top is the perfect cell's highest level, moved by r²SCAN's step from its k-point to the true top, and the gap of 1.4 eV is HSE06's by our DFT code.", "As the Fermi level rises through the gap, the defect's charge goes from +1 to 0. (+1/0) is shallow: no deeper state of its electron was found, and a hydrogen-like model with a calculated band mass of 0.38 free-electron masses binds it by roughly 0.019 eV. No negative state was found to be stable in the gap.", "Counting from the valence-band top, the study from r²SCAN's energies, in the same gap, has (+1/0) shallow, about 0.019 eV from the conduction-band bottom by a hydrogen-like model.", "At a charge of +1, it has 2 Si at 1.67 Å, where P had 2 Si at 2.19 Å, and lies 0.9 Å off the site.", "In HSE06 some of the charge is in a band at a charge of 0, so that state is left out.", "These further numbers aren't settled. A state at a charge of 0 isn't counted, since some of the charge is in a band. If it is counted, then by HSE06's own states, at +1 and 0, (+1/0) lies 0.12 eV inside the conduction band. The energy of so spread an electron depends on the cell. At its one k-point, the perfect crystal's lowest empty level lies 0.36 eV above the conduction-band bottom, and the electron gains up to 0.12 eV by exchange with itself.", "The remaining notes are on the crystal's structure and ground state.", "At its size, the gap in r²SCAN is typically 20 to 40% too narrow, by our tests, and can be under half the real one."]}, "run_times": {"this_property": ["Our DFT code, r²SCAN single point (18 atoms, 36 k-points): 31 s on 4 vCPUs (AMD EPYC).", "Our DFT code, HSE06 single point with band energies (18 atoms, 45 k-points, bands at 5 k-points): 3.4 min on 32 vCPUs (AMD EPYC).", "Our DFT code, r²SCAN single point with band energies (18 atoms, 60 k-points, bands at 4 k-points): 13 s on 16 vCPUs (AMD EPYC).", "Our DFT code, r²SCAN DFPT Γ-point phonons, permittivity and Born charges with their ground state (18 atoms, 80 k-points, further k-points of its own for the field's response): 3.3 min on 16 vCPUs (AMD EPYC).", "pydefect, finite-size charge corrections, 11 runs: 2 to 3 s each on 4 vCPUs, summing to 29 s.", "Its runs, timed or not, include those on the perfect crystal, and the semilocal search for the defect's structures."]}}